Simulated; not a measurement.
{"film": "amorphous AlN", "guest": "Au", "method": "Plane-wave PAW DFT in our DFT code, at Γ, in fixed periodic cells with one added atom of the guest. Many starts were proposed by a learned potential, and r²SCAN found every structure here, with a cutoff of 330 eV, coarse grids and a held total spin. Energies are single points at those structures, with a free spin and the program's search for lower electronic states, in r²SCAN, r²SCAN+rVV10 and PBEsol at 570 eV, and in HSE06 and DD-PBE0 at 510 eV. (The cutoffs are smooth, and the program's warnings quote their upper ends, 10% higher.) Another method may prefer another site, spin or path than r²SCAN's. DD-PBE0 is PBE0 with 1/ε∞ of exact exchange, here 0.23. A full shell with a wide gap was tested for a magnetic state only in r²SCAN. There is no spin–orbit coupling, and no thermal or zero-point term. A cell's highest filled and lowest empty Kohn–Sham levels are given where they lie at the guest, shifted for its images, which can put them outside the gap.", "cells": "The film is modelled by 6 periodic cells, with no surface, which were chosen from 12 for a low energy and a wide gap. First the learned potential PET-MAD-S 1.6 quenched them from the melt at a median rate of about 100 K/ps, with springs to keep hot anions from pairing. r²SCAN, in an earlier build of our DFT code, then aged each by keeping whichever of over 100 local disturbances lowered it, and r²SCAN+rVV10 relaxed it to zero stress. This record uses 3 of them.", "check_against_measurements": "We found no measured energy of solution or charge level to check these against. Ten ions' bonds in silica, two silicate glasses and As₂Se₃ were a mean of 3.7% from those in X-ray absorption, and mostly too long, which missed our mark of 3%. The measured ions have compensating charges nearby, which these lack, and six are in a glass of another composition.", "known_errors": "Cells scatter by a median 0.14 eV, and in 10 trials another seed's first search moved the stablest energy by a mean of 0.15 eV (each about 6% of a typical one), and at worst by 0.65 eV. In cells four times as large, 9 energies at charge +1 moved by a mean of 0.02 eV (about 1%), 16 at +2 by 0.10 eV (2%), and 10 at higher charges by 0.25 eV (5%), and at worst by 0.53 eV. About a tenth of charged sites have a potential that is centred away from the guest, and can be further off. VASP's r²SCAN, at the same structures, differed from 21 energies of solution by a mean of 0.04 eV (1.5%). A search twice as hard found a site over 0.1 eV lower for 16 of 81 charges, and ended that much higher for 3. Real films have rarer and deeper sites, and other defects, than a few small cells do, and their density may differ.", "film_alone": {"atoms_in_a_cell": {"Al": 54, "N": 54}, "density_g_per_cm3": 3.11, "r²SCAN_permittivity_at_Γ_as_a_median_of_three_cells": {"static": 9.71, "optical": 4.26}, "gap_at_Γ_eV": {"r²SCAN": 2.81, "r²SCAN+rVV10": 2.77, "PBEsol": 2.27, "HSE06": 3.54, "DD-PBE0": 4.12}}, "definitions": "An energy of solution is that of moving one atom from its own crystal (fcc Au, relaxed in each semilocal method on a dense mesh), or from the vacuum, to the lowest site found in a cell. Any electrons go to or from the middle of that method's gap. A real contact sets another Fermi level, and each eV higher adds the charge × 1 eV, so a negative energy needn't mean that the metal dissolves. A charge is the whole cell's, and needn't be the guest's oxidation state. Its images are corrected by Kumagai and Oba's scheme. Charges from −1 to +3 were tried. A learned potential relaxed over 100 starts in a cell, in its voids and its bonds, and at each charge r²SCAN relaxed the lowest few and some others. The guest replaces no atom, so a slow reaction with the film could end lower. A charge has values only if r²SCAN leaves no loose electron, hole or spin in the film in at least half of the cells, though the film's own bonds may take up or give a pair of electrons. A level under 0 or over the gap lies in a band. Two of the film's atoms count as bonded up to 0.33 Å over their covalent radii's sum, unless both are Si, Ge, B or P and they share two or more N, O or C neighbours. A bond is listed as broken or made only if their distance also changes by over 0.5 Å, and a metal's contacts with metals, Si or Ge aren't listed.", "stablest_charge_at_mid-gap": {"r²SCAN": "+1", "r²SCAN+rVV10": "+1", "PBEsol": "+1", "HSE06": "+1", "DD-PBE0": "+1"}, "its_mean_energy_of_solution_eV": {"from_its_crystal": {"r²SCAN": 2.01, "r²SCAN+rVV10": 1.91, "PBEsol": 1.6}, "from_the_free_atom": {"r²SCAN": -1.42, "r²SCAN+rVV10": -1.91, "PBEsol": -2.13, "HSE06": -1.14, "DD-PBE0": -1.14}}, "references'_moments_μB": {"the_free_atom": 1.0}, "mean_charge_levels_over_the_valence_edge_eV": {"r²SCAN": {"+1/−1": 1.43}, "r²SCAN+rVV10": {"+1/−1": 1.43}, "PBEsol": {"+1/−1": 1.3}, "HSE06": {"+1/−1": 2.1}, "DD-PBE0": {"+1/−1": 2.39}}, "methods_agree_on": {"the_stablest_charge": true, "the_sign_from_its_crystal": true, "the_sign_from_the_free_atom": true}, "by_charge": {"−1": {"mean_from_its_crystal_eV": {"r²SCAN": 2.06, "r²SCAN+rVV10": 1.99, "PBEsol": 1.93}, "mean_from_the_free_atom_eV": {"r²SCAN": -1.37, "r²SCAN+rVV10": -1.82, "PBEsol": -1.8, "HSE06": -0.48, "DD-PBE0": -0.49}, "r²SCAN_lowest_sites": {"cell 1": {"from_its_crystal_eV": 2.36, "charge_correction_in_that_eV": 0.25, "film's_bonds_changed": {"broken": {"Al–N": 4}, "made": {"Al–N": 4}}, "neighbours_Å": "N 2.31, N 2.36, Al 2.37, Al 2.46, Al 3.13", "guest's_Bader_charge_e": -1.06, "cell's_moment_μB": 0, "highest_filled_level": {"over_the_film's_valence_edge_eV": 1.41, "share_on_the_guest": 0.29}, "atoms_within_3.6_Å_of_the_guest_xyz": "N 1.89 -1.06 0.79; N -1.72 -0.29 1.59; Al -0.05 2.26 -0.73; Al 0.59 -0.70 -2.28; Al -2.48 -1.36 0.32; Al 1.52 -0.52 2.42; Al -2.15 0.90 -2.10; N -1.40 -2.92 0.22; N -2.89 -0.60 -1.36; N -1.82 2.47 -1.16; N 1.07 -2.51 -1.87; Al 2.18 -2.48 -0.32; N -0.79 0.24 -3.28; N 0.59 3.29 0.66; N 0.28 -1.87 2.87; Al 3.43 -0.24 0.33; Al 0.02 -3.17 1.53; Al 2.29 2.46 1.05; N 1.01 2.62 -2.23"}, "cell 2": {"from_its_crystal_eV": 1.74, "charge_correction_in_that_eV": 0.2, "film's_bonds_changed": {"broken": {"Al–N": 1}}, "neighbours_Å": "Al 2.42, Al 2.48, N 2.50, Al 2.50, Al 2.65, Al 2.90, Al 3.00", "guest's_Bader_charge_e": -1.1, "cell's_moment_μB": 0, "atoms_within_3.6_Å_of_the_guest_xyz": "Al -1.56 0.56 -1.76; Al 0.46 1.03 2.21; N 0.04 -0.85 2.35; Al -1.06 -1.99 -1.09; Al 2.04 -1.28 -1.10; N 0.43 -1.68 -2.18; Al 2.04 2.00 -0.51; N 1.66 2.09 1.33; Al -2.37 1.50 1.08; N -2.26 1.90 -0.78; N 2.87 0.48 -1.20; N -0.75 -3.05 0.41; N -0.99 2.18 2.09; N 2.21 -2.21 0.62; N -2.60 -1.07 -1.64; N 0.60 2.96 -1.28; N -3.09 -0.19 1.32; Al 1.64 -1.85 2.40; Al -0.94 -2.51 2.17; N -0.64 1.10 -3.35"}, "cell 3": {"from_its_crystal_eV": 2.08, "charge_correction_in_that_eV": 0.19, "film's_bonds_changed": {"broken": {"Al–N": 2}, "made": {"Al–N": 1}}, "neighbours_Å": "N 2.27, Al 2.46, Al 2.49, Al 2.67, Al 3.09", "guest's_Bader_charge_e": -1.13, "cell's_moment_μB": 0, "atoms_within_3.6_Å_of_the_guest_xyz": "N -2.24 -0.32 0.21; Al 2.39 -0.55 -0.28; Al -0.72 0.06 -2.38; Al 1.39 1.96 -1.16; Al -1.79 -1.40 1.60; N 0.53 -1.15 -2.75; N -0.18 1.82 -2.43; Al 0.52 -1.30 2.75; N -0.24 -2.62 1.71; N 2.92 1.24 0.05; N -1.07 -0.37 2.97; Al -2.92 -1.30 -1.13; N 2.56 -2.10 0.81; Al 1.08 -3.21 0.61; Al -3.16 1.29 0.46; N -2.13 2.79 0.05; N 2.04 -0.08 2.86; Al -0.61 3.30 1.12; N 0.87 3.49 -0.07"}}}, "0": {"mean_from_its_crystal_eV": {"r²SCAN": 2.37, "r²SCAN+rVV10": 2.28, "PBEsol": 2.14}, "mean_from_the_free_atom_eV": {"r²SCAN": -1.05, "r²SCAN+rVV10": -1.53, "PBEsol": -1.59, "HSE06": -0.42, "DD-PBE0": -0.43}, "r²SCAN_lowest_sites": {"cell 1": {"from_its_crystal_eV": 2.38, "film's_bonds_changed": {"broken": {"Al–N": 4}, "made": {"Al–N": 4}}, "neighbours_Å": "N 2.17, N 2.29, Al 2.45, Al 2.58", "guest's_Bader_charge_e": -0.65, "cell's_moment_μB": 1.0, "guest's_Hirshfeld_moment_μB": 0.31, "highest_filled_level": {"over_the_film's_valence_edge_eV": 0.78, "share_on_the_guest": 0.29}, "lowest_empty_level": {"over_the_film's_valence_edge_eV": 1.6, "share_on_the_guest": 0.31}, "atoms_within_3.6_Å_of_the_guest_xyz": "N 1.87 -0.90 0.61; N -1.69 -0.26 1.52; Al 0.05 2.32 -0.76; Al 0.65 -0.72 -2.40; Al -2.46 -1.37 0.28; Al 1.61 -0.46 2.34; N -2.81 -0.57 -1.40; Al -2.13 0.95 -2.18; N -1.35 -2.90 0.17; N -1.72 2.45 -1.18; Al 2.22 -2.43 -0.40; N 0.37 -1.81 2.78; N 1.12 -2.50 -1.94; N -0.73 0.27 -3.30; N 0.67 3.33 0.62; Al 0.08 -3.15 1.48; Al 3.51 -0.17 0.24; Al -1.24 -1.00 3.18; Al 2.37 2.51 1.00"}, "cell 2": {"from_its_crystal_eV": 2.56, "film's_bonds_changed": {"broken": {"Al–N": 1}}, "neighbours_Å": "N 2.33, Al 2.52, Al 2.53, Al 2.55, Al 2.73, Al 2.96, Al 3.08", "guest's_Bader_charge_e": -0.61, "cell's_moment_μB": 1.0, "guest's_Hirshfeld_moment_μB": 0.31, "lowest_empty_level": {"over_the_film's_valence_edge_eV": 0.75, "share_on_the_guest": 0.33}, "atoms_within_3.6_Å_of_the_guest_xyz": "N 0.13 -0.74 2.20; Al 0.59 1.15 2.16; Al -1.02 -1.98 -1.19; Al -1.58 0.63 -1.90; N 0.51 -1.52 -2.17; Al 2.18 -1.19 -1.14; Al -2.27 1.58 1.05; N -2.13 1.95 -0.82; N -0.66 -2.98 0.34; Al 2.17 2.12 -0.56; N 1.77 2.19 1.27; N -0.88 2.27 2.04; N 2.31 -2.12 0.55; N -2.53 -1.00 -1.70; N -2.97 -0.12 1.26; N 2.95 0.57 -1.24; Al -0.86 -2.44 2.10; N 0.71 3.04 -1.33; Al 1.75 -1.76 2.32"}, "cell 3": {"from_its_crystal_eV": 2.18, "film's_bonds_changed": {"broken": {"Al–N": 1}}, "neighbours_Å": "N 2.06, N 2.08, Al 2.55, Al 3.09, Al 3.13", "guest's_Bader_charge_e": -0.1, "cell's_moment_μB": 1.0, "guest's_Hirshfeld_moment_μB": 0.03, "atoms_within_3.6_Å_of_the_guest_xyz": "N 1.99 0.44 -0.29; N -1.98 -0.61 -0.05; Al -0.34 -0.25 -2.51; Al -1.54 -1.75 1.33; Al 2.39 -1.24 -0.92; Al 1.64 1.78 -1.58; N -0.87 -0.70 2.68; N 1.06 -1.46 -2.48; Al 0.73 -1.62 2.53; Al -2.92 1.02 0.16; N -1.85 2.50 -0.27; Al -0.33 3.00 0.82; N 0.13 1.50 -2.75; N 0.02 -2.94 1.45; Al -2.61 -1.61 -1.42; N 2.21 -0.41 2.54; Al 3.16 0.73 1.13; N 1.16 3.21 -0.41; Al -1.51 0.98 3.04; Al -1.24 2.65 -2.05; N -0.22 2.42 2.62"}}}, "+1": {"mean_from_its_crystal_eV": {"r²SCAN": 2.01, "r²SCAN+rVV10": 1.91, "PBEsol": 1.6}, "mean_from_the_free_atom_eV": {"r²SCAN": -1.42, "r²SCAN+rVV10": -1.91, "PBEsol": -2.13, "HSE06": -1.14, "DD-PBE0": -1.14}, "r²SCAN_lowest_sites": {"cell 1": {"from_its_crystal_eV": 2.42, "charge_correction_in_that_eV": 0.15, "film's_bonds_changed": {"made": {"Al–N": 1}}, "neighbours_Å": "N 1.96, N 2.03", "guest's_Bader_charge_e": -0.04, "cell's_moment_μB": 0, "atoms_within_3.6_Å_of_the_guest_xyz": "N 1.34 1.33 0.55; N -1.36 -1.30 -0.77; Al -1.15 -0.19 -2.21; Al -2.54 -0.60 0.76; Al 0.06 2.61 0.92; Al 2.16 0.21 1.81; Al -0.14 -2.79 -0.46; Al 2.16 1.73 -1.00; N -1.87 -0.40 2.53; Al -0.30 -1.41 2.87; N 1.52 -2.48 -1.39; N -0.95 3.07 -0.58; N -0.34 -2.90 1.55; N -3.14 1.05 0.26; Al -2.42 2.11 -1.08; N 0.19 -0.28 -3.39; N 2.59 0.35 -2.20; Al 1.75 -1.21 -2.72; N 1.11 -0.21 3.29; N -0.32 2.29 2.62"}, "cell 2": {"from_its_crystal_eV": 2.03, "charge_correction_in_that_eV": 0.11, "film's_bonds_changed": {"broken": {"Al–N": 3}, "made": {"Al–N": 2}}, "neighbours_Å": "N 2.05, N 2.07, Al 2.50, Al 2.56, Al 2.81", "guest's_Bader_charge_e": -0.21, "cell's_moment_μB": 0, "atoms_within_3.6_Å_of_the_guest_xyz": "N -0.81 -0.57 1.80; N -0.02 0.99 -1.81; Al 2.31 0.97 -0.12; Al -1.86 1.25 -1.25; N 2.56 -0.75 0.40; N -0.65 2.48 0.99; Al 1.79 -2.03 -0.75; Al -0.83 1.28 2.39; Al -2.52 -1.01 0.99; Al 0.22 -0.46 -2.95; N -3.05 0.59 0.15; Al -0.13 -2.06 2.61; N 1.95 -1.27 -2.46; Al 0.88 3.33 0.59; N -2.48 -2.50 -0.26; Al 1.17 2.38 -2.37; N 2.51 2.30 1.12"}, "cell 3": {"from_its_crystal_eV": 1.57, "charge_correction_in_that_eV": 0.14, "film's_bonds_changed": {"broken": {"Al–N": 1}}, "neighbours_Å": "N 2.08, N 2.09, Al 2.57, Al 3.08, Al 3.13", "guest's_Bader_charge_e": -0.06, "cell's_moment_μB": 0, "atoms_within_3.6_Å_of_the_guest_xyz": "N -1.98 -0.65 -0.09; N 2.02 0.42 -0.31; Al -0.39 -0.31 -2.52; Al -1.59 -1.79 1.31; Al 2.35 -1.29 -0.92; Al 1.58 1.75 -1.59; N -0.92 -0.76 2.67; N 1.01 -1.51 -2.47; Al -0.40 2.95 0.81; N 0.09 1.45 -2.76; N -1.92 2.44 -0.28; Al 0.67 -1.70 2.54; Al -2.98 0.96 0.14; Al 3.01 0.58 1.26; N -0.03 -2.99 1.44; N 1.09 3.16 -0.42; N 2.15 -0.51 2.56; Al -2.64 -1.67 -1.44; Al -1.57 0.91 3.03; N -0.30 2.38 2.62; Al -1.28 2.59 -2.06; Al 1.28 1.46 3.03"}}}}, "charges_with_no_value": {"+2": "In r²SCAN a hole lies in the film, or in a new bond between its anions, in most or all of the cells.", "+3": "In r²SCAN a hole lies in the film, or in a new bond between its anions, in most or all of the cells."}, "doubts": ["Some of these results are doubtful; see the notes after them."], "notes_on_the_results": {"doubts": ["At charge 0 in cell 3, in r²SCAN, r²SCAN+rVV10, PBEsol and HSE06, an electron lies in the film, away from the guest.", "At charge 0 in cell 3, in DD-PBE0, much of the spin lies in the film, away from the guest."]}, "run_times": ["the guest's starting places, by geometry alone, 3 runs: 6 to 8 s each on 4 vCPUs (AMD EPYC 9755).", "relaxations with a learned potential, and not DFT, 30 runs (109 atoms): 4 to 18 s each on one shared H100.", "relaxations at each charge, in r²SCAN at the searches' cutoff, in our DFT code, 3 runs (109 atoms): 57 to 62 s each on one H100.", "single points in r²SCAN, then r²SCAN+rVV10, then PBEsol, with the search for lower states, in our DFT code, 12 runs (108 to 109 atoms): 38 to 299 s each on 8 vCPUs (AMD EPYC, AMD EPYC 9755).", "single points in HSE06, then DD-PBE0, with the search for lower states, in our DFT code, 3 runs (108 atoms): 12 to 17 s each on one H200.", "single points in HSE06, then DD-PBE0, with the search for lower states, in our DFT code, 9 runs (109 atoms): 13 to 32 s each on one H100.", "relaxations of the film with the guest taken out, in r²SCAN at the searches' cutoff, in our DFT code, 3 runs (108 atoms): 140 to 231 s each on 4 vCPUs (AMD EPYC 9755).", "single points in r²SCAN, with the search for lower states, in our DFT code, 2 runs (108 atoms): 32 to 82 s each on 8 vCPUs (AMD EPYC 9755).", "the free atom in r²SCAN, in our DFT code (1 atoms): 26 s on 8 vCPUs (AMD EPYC).", "the free atom in r²SCAN+rVV10, in our DFT code (1 atoms): 33 s on 8 vCPUs (AMD EPYC).", "the free atom in PBEsol, in our DFT code (1 atoms): 16 s on 8 vCPUs (AMD EPYC).", "the free atom in HSE06, in our DFT code (1 atoms): 22 s on 8 vCPUs (AMD EPYC).", "the free atom in DD-PBE0, in our DFT code (1 atoms): 39 s on 8 vCPUs (AMD EPYC 9755).", "the guest's own crystal, relaxed in r²SCAN, in our DFT code (1 atoms): 10 s on 8 vCPUs (AMD EPYC).", "the guest's own crystal, relaxed in r²SCAN+rVV10, in our DFT code (1 atoms): 11 s on 8 vCPUs (AMD EPYC).", "the guest's own crystal, relaxed in PBEsol, in our DFT code (1 atoms): 8 s on 8 vCPUs (AMD EPYC)."]}